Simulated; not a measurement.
{"formula": "Na2PuBr5", "space_group": "Cmcm", "property": "relaxed structure and formation energy", "method": {"name": "r²SCAN+U (U = 1 eV on Pu)", "program": "dft", "known_error": "On 18 oxides and halides of Np and Pu in our tests, each left out of the fit of its elements' energies, it missed measured formation enthalpies by 0.04 eV per atom on average, but, partly against estimated enthalpies, it put some halides 0.05 to 0.27 too low."}, "notes": ["A learned potential took the relaxation's first steps, and DFT finished it. No distortion of lower symmetry was looked for, except any that an order of spins or orbitals brings, so the crystal may be unstable against one.", "The values with spin–orbit coupling rest on a further run, with no atom moved and the spins started along c. All the others leave it out.", "The hull is built from a list of measured and predicted phases of these elements, in the same method. Most of those were relaxed by a learned potential and then loosely by DFT, which in a few left the potential's cell as it was.", "The energies of the metals with a U, and of O₂, F₂ and Cl₂, each have a shift that is fitted to measured formation enthalpies.", "The density takes Pu's mass number as 244.", "A label such as Br1 counts that element's sites, in the structure's order.", "The formation energy is relative to bcc Na, Pu's fitted energy and solid Br₂.", "Our list of phases has no other structure of this formula, so none was compared.", "The moments on plutonium are the spins alone, without the orbital moment, which opposes the spin and is usually as large or larger. The real moments on plutonium, and their order, may be quite different, or they may vanish. With five 5f electrons plutonium's real moment is about 1 μB at most, and with six it is zero, so a larger spin here doesn't mean a larger real moment.", "Plutonium has no stable isotope, so this crystal is radioactive.", "The formation energy isn't corrected for spin–orbit coupling.", "In our tests on NpO₂ and PuO₂, the gap in r²SCAN+U was 0.9 to 1.4 eV too narrow (against the measured gaps in McCleskey et al., J. Appl. Phys. 113, 013515, 2013).", "r²SCAN+U can choose the wrong magnetic order, or give one to a crystal that really has none."], "caution": "Some of these results are doubtful; see the notes after them.", "values": {"formation_energy_eV_per_atom": -1.852, "energy_above_hull_meV_per_atom": 43, "band_gap_eV": 1.84, "gap_is_direct": true, "least_direct_gap_eV": 1.84, "density_g_per_cm3": 3.9, "volume_Å3_per_atom": 36.73, "magnetic_order": "ferromagnetic", "kind_of_order_is_decided_in_this_method": false, "net_moment_μB_per_formula_unit": 5.0, "band_gap_with_spin_orbit_eV": 1.77, "dimensions_of_bonding": 3, "is_polar": false, "nearest_neighbours_Å": {"Pu–Br": 2.8, "Na–Br": 2.9}, "neighbours": {"Na": "6 Br at 2.90 to 3.21 Å [NaBr₆ octahedron, uneven bonds, angles 78 to 102°]", "Pu": "6 Br (2 at 2.80, 2 at 2.92 and 2 at 2.96 Å) [PuBr₆ octahedron, angles 82 to 108°]", "Br1": "2 Pu at 2.96 Å and 2 Na at 3.21 Å", "Br2": "1 Pu at 2.80 Å and 2 Na at 2.90 and 2.94 Å", "Br3": "1 Pu at 2.92 Å and 3 Na (2 at 2.96 and 1 at 3.09 Å)"}, "lowest_mixture_of_other_formulas": [{"formula": "NaBr", "space_group": "Fm-3m", "share_of_atoms": 0.5, "formation_energy_eV_per_atom": -1.807, "structure_is_from": "the Materials Project"}, {"formula": "PuBr3", "space_group": "C2/m", "share_of_atoms": 0.5, "formation_energy_eV_per_atom": -1.983, "structure_is_from": "the Materials Project"}], "energy_above_that_mixture_meV_per_atom": 43}, "structure": {"cell": {"a": 5.762, "b": 14.187, "c": 14.379}, "sites": [["Na", "8f", 0, 0.1502, 0.0548], ["Pu", "4c", 0, 0.8066, 0.25], ["Br", "4c", 0, 0.2594, 0.25], ["Br", "8f", 0, 0.0467, 0.6193], ["Br", "8f", 0, 0.3151, 0.5859]], "relaxed_in": "r²SCAN+U (U = 1 eV on Pu)", "before_relaxation": {"source": "a calculated one from the Alexandria database", "space_group": "Cmcm", "cell": {"a": 5.764, "b": 14.479, "c": 14.531}, "sites": [["Na", "8f", 0, 0.1501, 0.0551], ["Pu", "4c", 0, 0.8113, 0.25], ["Br", "4c", 0, 0.2693, 0.25], ["Br", "8f", 0, 0.0464, 0.6189], ["Br", "8f", 0, 0.3108, 0.5899]]}}, "notes_on_the_results": {"notes": ["The lowest orders that were compared lie within 1 meV per magnetic atom of each other, so in this method the crystal would order only below about 10 K, if at all, unless other pairs of spins couple more strongly.", "Through its 6 Br, Na shares edges with 3 Na and 3 Pu, and corners with 3 Na (Na–Br–Na 122 to 154°) and 1 Pu. Through its 6 Br, Pu shares edges with 6 Na, and corners with 2 Na and 2 Pu (Pu–Br–Pu 154°).", "The magnetic order is undecided, since the lowest states are too close to rank with confidence.", "Occupations of the f shells' natural orbitals, out of 1 for each spin, with U = 1 eV on Pu: Pu, majority 1.00, 0.99 × 4, 0.09, 0.07 and minority 0.04 × 2, 0.03, 0.02, 0.01 × 2, 0.00. These 5f orbitals are found without spin–orbit coupling, which would mix them, so the real states are combinations of them.", "The electrons with a U may settle in several states, and this is the lowest that a search found in this cell.", "The band gap is direct, at the zone-boundary point k = (0.5, 0.5, 0). Both edges of the gap belong to the majority spin. Here k is in the reciprocal axes of the conventional cell."]}, "run_times": {"relaxation_and_ground_state": ["The learned potential PET-OMat, first guess at the structure, which DFT may not use (16 atoms): 10 s on 4 vCPUs (AMD EPYC).", "r²SCAN+U single point, 10 runs (spin-polarised): from 31 s (16 atoms, 12 k-points, light settings) to 2.3 min (32 atoms, 6 k-points, light settings) on 4 vCPUs (Intel Xeon), summing to 12 min.", "r²SCAN+U single point, 3 runs (32 atoms, 12 k-points, spin-polarised, light settings): 24 s to 1.8 min each on 16 vCPUs (Intel Xeon), summing to 2.9 min.", "r²SCAN+U search for the lowest filling of the orbitals, 2 runs (16 atoms, 5 k-points, spin-polarised, light settings): 30 to 43 s each on 4 vCPUs (Intel Xeon).", "r²SCAN+U relaxation, 3 runs (16 atoms, spin-polarised): from 85 s (80 k-points, 2 steps) to 3.4 min (16 k-points, 13 steps) on 16 vCPUs (Intel Xeon), summing to 7.7 min.", "r²SCAN+U single point with band energies, 3 runs (16 atoms, spin-polarised): from 24 s (12 k-points, bands at 11 k-points) to 78 s (80 k-points, bands at 31 k-points) on 16 vCPUs (Intel Xeon), summing to 2.5 min.", "r²SCAN+U+SOC single point with band energies (16 atoms, 12 k-points, bands at 11 k-points): 2.9 min on 16 vCPUs (Intel Xeon).", "Together these used 5.2 vCPU-hours."]}}